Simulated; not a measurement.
{"formula": "CdC4N2H4Cl2", "space_group": "C2/m", "property": "point defect", "of": {"defect": "Se on Cl's site"}, "method": {"name": "r²SCAN+rVV10 supercell at one k-point, searched from several starting structures in PBEsol, relaxed in VASP, given its energies by single points in our DFT code, corrected for its size, and set against HSE06's band edges", "program": "VASP 6.6.1 for the supercells' structures, with our DFT code for their energies, our DFT code for the band edges and the permittivity, and pydefect 0.10.1 for the correction", "known_error": "Twenty-four acceptors' levels were 0.26 eV from measured ones on average, and mostly too deep; formation energies were 0.5 eV off for Schottky and Frenkel pairs, nearly all in halides, and a like calculation of neutral oxygen vacancies was 0.8 eV off. All those tests but the oxygen vacancies' had VASP's energies for the supercells, and not our DFT code's. The cells weren't relaxed again in our DFT code, which would usually change the energies only slightly. A capture's relaxation and emission peak are more sensitive to that."}, "notes": ["Charges from +3 to −1 were calculated, in a supercell of 78 atoms whose images lie 9.9 Å apart. There, at one mean-value k-point, away from Γ, VASP relaxed 22 defect structures with PBEsol, and then, with r²SCAN+rVV10, the best at each charge that the defect held. A relaxation stops, often at its first step in the second functional, once it is predicted to gain under 4 meV more in the first or 8 meV in the second, and that gain is counted. One that runs out of steps may have up to 50 meV left. The size correction (after Kumagai and Oba) uses a static permittivity of 4.3 to 5.3 by axis.", "The remaining notes are on the crystal's structure and ground state.", "The gap in r²SCAN+rVV10 is typically 20 to 30% too narrow, by our tests."], "caution": "Some of these results are doubtful; see the notes after them.", "structure": {"cell": {"a": 11.722, "b": 7.524, "c": 3.725, "beta": 94.37}, "sites": [["Cd", "2a", 0, 0, 0], ["C", "8j", 0.0912, 0.4078, 0.9104], ["N", "4g", 0, 0.3164, 0], ["H", "8j", 0.1647, 0.3332, 0.8348], ["Cl", "4i", 0.1578, 0, 0.537]], "relaxed_in": "r²SCAN+rVV10", "starting_structure": "a measured one from the Crystallography Open Database"}, "values": {"host_band_gap_eV": 3.85, "stable_charges": [1, 0, -1], "transition_levels": [{"charges": "+1/0", "above_valence_band_eV": 1.45, "below_conduction_band_eV": 2.4}, {"charges": "0/-1", "above_valence_band_eV": 2.44, "below_conduction_band_eV": 1.4}], "formation_energy_with_fermi_level_at_valence_band_top_eV": {"+2": 0.74, "+1": 0.45, "0": 1.9, "-1": 4.34}, "formation_energy_with_fermi_level_in_mid_gap_eV": 1.9, "growth_for_these_energies": {"chemical_potentials_from_elements_at_0_K_eV": {"Se": -0.65, "Cl": -1.74}, "in_equilibrium_with": ["the phases into which the crystal would decompose, in its place", "solid CdCl₂ from the Materials Project", "solid Cd(NH₃)₂Cl₂ from the Materials Project", "solid CdSe from the Materials Project", "solid NH₄CdCl₃ from the Materials Project"]}, "unpaired_electrons": {"+1": 0, "0": 1, "-1": 0}, "capture_of_a_carrier": {"charge_before": -1, "captures": "hole", "zero_phonon_line_eV": 2.44, "relaxation_energy_eV": 0.49, "mean_phonon_energy_meV": 49, "huang_rhys_factor": null, "classical_barrier_to_nonradiative_capture_eV": null, "emission_peak_if_radiative_eV": 1.95, "emission_width_at_300_K_eV": 0.43}}, "ground_state": {"method": "r²SCAN+rVV10", "program": "our DFT code", "energy_above_hull_meV_per_atom": 196, "magnetic_order": "none"}, "notes_on_the_results": {"notes": ["Aligned by the mean electrostatic potential, HSE06's valence-band top lies 0.56 eV below r²SCAN+rVV10's, and its conduction-band bottom 0.48 eV above r²SCAN+rVV10's, whose gap is 2.81 eV with the supercell's settings. Unless it is said below, a deep level stays put while those edges move, so its depth changes by that edge's shift.", "The formation energies and levels are from single points in our DFT code with r²SCAN+rVV10, at the same k-point, on the structures that VASP relaxed: the perfect cell's and the defect's at charges of +3, +2, +1, 0 and −1. The elements' energies are our DFT code's too, as the chemical potentials are. The structures, the spins, the orbitals that decide which states count and the relaxation that follows a capture are VASP's. So are r²SCAN's own gap and band edges above.", "At a charge of −1, it has 2 Cd at 2.58 Å and 4 H at 2.75 to 2.79 Å, where Cl had 2 Cd at 2.62 Å and 4 H at 2.74 to 2.87 Å. At a charge of 0, with one unpaired electron and 91% of the atoms' spin on one Se, it has 2 Cd at 2.73 Å and 6 H at 2.79 to 3.28 Å, where Cl had 2 Cd at 2.62 Å and 6 H at 2.74 to 3.26 Å. At a charge of +1, it has 1 N at 1.92 Å, 1 Cd at 2.69 Å and 2 H at 2.80 to 2.84 Å, where Cl had 2 Cd at 2.62 Å and 4 H at 2.74 to 2.87 Å (of which 1 Cd is now 2.90 Å away and 2 H are now 3.51 to 3.61 Å away), and lies 1.0 Å off the site, and one H atom has moved 1.2 Å towards the defect's site.", "By these energies the crystal can't form from Cl₂, H₂ and N₂ at 1000 K and 1 bar (−1.20 eV for Cl, −0.71 eV for H and −1.03 eV for N), so, of the growths that its competing phases allow, the one that needs the least of those gases is taken, whether or not it is the best. These energies put the crystal 194 meV per atom above its competing phases of other formulas, so it is taken as level with them, which narrows the chemical potentials' range or fixes them.", "At a charge of −1 the defect can capture a hole from the valence-band top, which frees 2.44 eV. The atoms then move, by 3.3 amu^½ Å in mass-weighted distance, and give 0.49 eV to phonons, so the emission peaks at 1.95 eV. Of that relaxation, 0.22 eV is the correction for the cell's size, mostly for the ions' polarisation beyond it. The motion and its forces are only those within the cell. By the forces that set off that motion, the phonons' mean energy is 49 meV. That makes the band 0.37 eV wide at half its height in the cold, and 0.43 eV at 300 K. The classical barrier to capture and the Huang–Rhys factor are too sensitive to the small forces that were left on the initial structure to be given. Any error in HSE06's gap passes into these energies. Stiff modes rule the phonons' mean energy, so a Huang–Rhys factor made from it would be a lower bound. In our tests in GaN, this method's emission peaks were 0.15 to 0.9 eV too low.", "Where this defect's charge is +3 or +2, an atom has left its site, or a carrier lies some way off, so the defect has no clear centre. The size correction's point charge is then put at whichever of several places, among the defect's parts, makes the correction largest. One point charge describes so extended a defect only roughly, so those energies and their levels are less sure.", "No growth is in equilibrium with so unstable a crystal. Its own atoms' chemical potentials are on average 0.19 eV higher than those that are used, and one element's may be many times that, which would shift the formation energies, but not the levels.", "The size correction reaches 1.6 eV, so the energy at a charge of +2 is less sure. Only the nearest neighbours are listed, so longer bonds may be left out. HSE06 often makes so wide a gap too narrow, by a few tenths of an eV or, in the widest, by over 2 eV, so levels may lie further from one edge or both than is given, and one just inside the true gap may be missed. The edges' error also passes into the formation energies of charged states, and of those with a shallow or localised carrier.", "At one or more charges, the potentials at the distant atoms, on which the correction for the supercell's size is aligned, disagree among themselves. So that correction is unusually uncertain there, and the values that it's likeliest to spoil aren't given."]}, "run_times": {"this_property": ["Our DFT code, r²SCAN single point, 2 runs (13 atoms): 7 s (54 k-points) and 14 s (240 k-points) on 4 vCPUs (AMD EPYC).", "Our DFT code, r²SCAN single point with band energies (13 atoms, 54 k-points, bands at 118 k-points): 6 s on 16 vCPUs (AMD EPYC).", "Our DFT code, r²SCAN single point with band energies, 2 runs (13 atoms, 54 k-points): 6 s (bands at 35 k-points) and 6 s (bands at 15 k-points) on 4 vCPUs (AMD EPYC).", "Our DFT code, HSE06 single point with band energies (13 atoms, 54 k-points, bands at 4 k-points): 40 s on 16 vCPUs (Intel Xeon).", "Our DFT code, r²SCAN single point with band energies (13 atoms, 135 k-points, bands at 4 k-points): 11 s on 4 vCPUs (AMD EPYC).", "Our DFT code, r²SCAN DFPT Γ-point phonons, permittivity and Born charges with their ground state (13 atoms, 54 k-points, further k-points of its own for the field's response): 19 s on 16 vCPUs (AMD EPYC).", "pydefect, finite-size charge corrections, 24 runs: 2 to 4 s each on 4 vCPUs, summing to 65 s.", "Our DFT code, r²SCAN+rVV10 single point, 6 runs (78 atoms, 1 k-point): from 37 s to 82 s (spin-polarised) on 4 vCPUs (Intel Xeon), summing to 5.2 min.", "Our DFT code, r²SCAN+rVV10 single point with band energies (13 atoms, 135 k-points, bands at 4 k-points): 20 s on 4 vCPUs (Intel Xeon).", "Its runs, timed or not, include those on the perfect crystal, and any on an element, but not those behind its hull of competing phases."]}}